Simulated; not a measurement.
{"formula": "K3Cu2RhF9", "space_group": "C2/m", "property": "magnetocrystalline anisotropy and orbital moments", "method": {"name": "r²SCAN with spin–orbit coupling, by second variation with a local stand-in for r²SCAN's exchange–correlation kernel in the spins' response", "program": "dft", "known_error": "On 20 ferromagnetic metals in our tests, given their measured structures and orders, it had the measured easy direction for 15 and the anisotropy constant within a factor of two for 10, but another order can reverse its sign."}, "notes": ["These values belong to the calculated collinear order, which may well not be the real one, and another order would have others.", "The finest k-mesh has 1,536 points, with 119 empty bands and a smearing of 0.1 eV.", "An element's sites are numbered as they come in the structure.", "The remaining notes are on the crystal's structure and ground state.", "r²SCAN+U can choose the wrong magnetic order, or give one to a crystal that really has none.", "With a U, an order of the d orbitals can distort a crystal far more than it really does."], "caution": "The crystal's structure or ground state is in some doubt; see the notes after the results.", "structure": {"cell": {"a": 9.881, "b": 5.861, "c": 7.087, "beta": 92.1}, "sites": [["K", "2a", 0, 0, 0], ["K", "4i", 0.3312, 0, 0.3202], ["Cu", "4i", 0.335, 0, 0.8399], ["Rh", "2c", 0, 0, 0.5], ["F", "2b", 0, 0.5, 0], ["F", "4e", 0.25, 0.25, 0], ["F", "4i", 0.1736, 0, 0.658], ["F", "8j", 0.0765, 0.2435, 0.3368]], "relaxed_in": "r²SCAN+U (U = 3 eV on Cu)", "starting_structure": "a calculated one from the Alexandria database"}, "values": {"anisotropy_constant_MJ_per_m3": null}, "ground_state": {"method": "r²SCAN+U", "program": "dft", "energy_above_hull_meV_per_atom": 50, "magnetic_order": "ferromagnetic", "kind_of_order_is_decided_in_this_method": false}, "notes_on_the_results": {"notes": ["None of the figures below is given as a value, since it is an oxide or a halide that comes out as a metal, which is often false and then spoils the anisotropy.", "Spin–orbit coupling is added to the collinear state by second variation. In r²SCAN the spin moments within atomic spheres are Cu 0.46, Rh −0.09, F1 0.06, F2 0.04 μB. This calculation leaves out the U, so its moments and gap differ from the ground state's. The net spin moment gives μ₀M = 0.06 T.", "The easiest direction comes out as [0.97 0 1]. Spins along b cost 0.357 meV per magnetic atom more, and along [−0.52 0 1], the hardest, 0.359. The barrier between the first two is K = 0.56 MJ/m³.", "Orbital moments within atomic spheres, in second variation, with the spins along [0.97 0 1] and then along b, and positive where parallel to the atom's spin: Cu 0.030 and 0.065; Rh 0.003 and 0.005; F1 0.000 and −0.003 μB.", "The remaining notes are on the crystal's structure and ground state.", "The crystal's relaxation began in space group P-3m1 with 15 atoms in the primitive cell, and didn't keep that symmetry.", "The magnetic order is undecided, since the lowest states are too close to rank with confidence.", "The crystal comes out as a metal with its U, which suits insulators: a U favours moments, and an order of charges or orbitals that would open a gap can be missed."]}, "run_times": {"this_property": ["r²SCAN single point with force-theorem magnetic anisotropy, 2 runs (15 atoms, 192 k-points, spin-polarised): 95 s and 5.9 min (1,536-point k-mesh for the non-self-consistent bands) on 16 vCPUs (Intel Xeon).", "pymatgen, Ewald sums of magnetic dipoles: 1 s on 4 vCPUs (AMD EPYC).", "Together these used 2.0 vCPU-hours."]}}